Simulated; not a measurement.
{"formula": "La2Ni2Ge", "space_group": "C2/c", "property": "electric field gradients and quadrupole couplings", "method": {"name": "r²SCAN", "program": "our DFT code", "known_error": "In our tests on 74 crystals, 83 quadrupole couplings of various elements lay typically 10% from the measured ones, and within 25% four times in five, though small ones can be far off."}, "notes": ["The gradients are for atoms at rest. Vzz is the tensor's principal value of largest size. A coupling is the size of eQVzz/h, for the isotope's tabulated quadrupole moment Q (Stone, IAEA, INDC(NDS)-0833, 2021).", "The gradient at Ni is less sure than the known error says. In our repeats of gradients over 0.3 × 10²¹ V/m² that passed our other checks, our DFT code's and VASP's sizes differed by over a quarter at 17 of 48 sites of Ni and 12 of 44 of Ir, against 4% of all others."], "caution": "Some of these results are doubtful; see the notes after them.", "values": {"sites": {"La": {"Vzz_1e21_V_per_m2": 10.3, "asymmetry": 0.7, "Vzz_axis": "at 59° to its shortest bond (to Ni)", "isotope": "139La", "quadrupole_coupling_size_MHz": 51.5, "highest_NQR_line_MHz": 10.5}, "Ni": {"Vzz_1e21_V_per_m2": 9.19, "asymmetry": 0.32, "isotope": "61Ni", "quadrupole_coupling_size_MHz": 36.0, "highest_NQR_line_MHz": 18.3}, "Ge": {"Vzz_1e21_V_per_m2": 4.34, "asymmetry": 0.26, "isotope": "73Ge", "quadrupole_coupling_size_MHz": 20.6, "highest_NQR_line_MHz": 3.41}}}, "structure": {"cell": {"a": 9.475, "b": 5.498, "c": 8.064, "beta": 106.05}, "sites": [["La", "8f", 0.1467, 0.1536, 0.1494], ["Ni", "8f", 0.1321, 0.3703, 0.4976], ["Ge", "4e", 0, 0.6536, 0.25]], "relaxed_in": "r²SCAN", "starting_structure": "a calculated one from the Alexandria database"}, "ground_state": {"method": "r²SCAN", "program": "our DFT code", "energy_above_hull_meV_per_atom": 59, "magnetic_order": "none"}, "notes_on_the_results": {"notes": ["At Ni and Ge, a coarser mesh of k-points may change the gradient by up to a quarter, or by 0.04 × 10²¹ V/m² where it is small."]}, "run_times": {"this_property": ["Our DFT code, r²SCAN single point with electric field gradients, 2 runs (10 atoms): 60 s (918 k-points) and 82 s (2,025 k-points) on 16 vCPUs (Intel Xeon)."]}}